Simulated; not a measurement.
{"formula": "SnGe2O6", "space_group": "C2/c", "property": "Bader charges", "method": {"name": "r²SCAN, with Bader's analysis of the density", "program": "our DFT code", "known_error": "In our tests on over 100 crystals, our DFT code's and VASP's mean charges of an element differed by 0.01 e in the median, and by about 0.3 e at most, in perchlorates, where our DFT code's match a calculation with all the electrons."}, "notes": ["A Bader charge is not an oxidation state: in a salt it's usually smaller, and in an alloy it also counts how the atoms share the space.", "Our own script averages the atoms' charges, and gives any maximum of the density on a bond between two like atoms of a non-metal or metalloid to those atoms.", "The values leave out spin–orbit coupling.", "The remaining notes are on the crystal's structure and ground state.", "The gap in r²SCAN is typically 20 to 30% too narrow, by our tests."], "values": {"mean_charges_e": {"Sn": 2.64, "Ge": 2.55, "O": -1.29}, "mean_basin_volumes_Å3": {"Sn": 10.2, "Ge": 7.4, "O": 15.5}}, "structure": {"cell": {"a": 9.994, "b": 9.06, "c": 5.605, "beta": 109.53}, "sites": [["Sn", "4e", 0, 0.1014, 0.25], ["Ge", "8f", 0.1979, 0.4127, 0.2429], ["O", "8f", 0.1125, 0.07, 0.6367], ["O", "8f", 0.1306, 0.4908, 0.4617], ["O", "8f", 0.1507, 0.2291, 0.2036]], "relaxed_in": "r²SCAN", "starting_structure": "a calculated one from the Materials Project"}, "ground_state": {"method": "r²SCAN", "program": "our DFT code", "energy_above_hull_meV_per_atom": 78, "magnetic_order": "none"}, "run_times": {"this_property": ["Our DFT code, r²SCAN single point with Bader charges (18 atoms, 168 k-points): 11 s on 16 vCPUs (AMD EPYC)."]}}